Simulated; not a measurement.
{"compound": "Ga2(C7H8NO)2(Me)4", "formula": "C18H28Ga2N2O2", "g_per_mol": 443.9, "ligands_with_charges_guessed_from_their_bond_lengths": {"C7H8NO": "CC([O-])c1ccccn1, bound by 1 N and 1 O to 2 metal atoms", "Me": "[CH3-], bound by 1 C"}, "crystal": "The start is a measured structure (at 120 K, Horeglad et al., 2016, doi:10.1039/C5PY02005K; COD 1542285). As it's used here, it's in P2/c and is made of molecules, with 2 C18H28Ga2N2O2 in a primitive cell.", "method": "Plane-wave PAW DFT in VASP 6.6.1, at 520 eV, without spin–orbit coupling. rev-vdW-DF2 relaxed the crystal, with its cell and in its starting symmetry unless a mode at Γ proved clearly unstable, and the free molecule. r²SCAN-D4, r²SCAN+rVV10 and, in all but the dearest crystals, PBE0-D4 are single points on those structures. The compound is taken to stay this crystal and to evaporate whole: melting, other crystal forms, the loss of a ligand and decomposition weren't calculated, so a value doesn't show that it can be sublimed. Each molecule is in a cube that keeps it over 9 Å from its images, with a dipole correction. The crystal's k-mesh is 2×2×1 for its energies, in a primitive cell of 8.0×8.5×14.2 Å, and repeats over at least 10.5 Å for its relaxation. PBE0's exact exchange is cut off at 7 Å in both phases. No other size of molecule was tried in the vapour. Its vibrations weren't calculated, so it has no vapour pressure, and the crystal's stability is untested.", "known_errors": ["In a check against measurements, rev-vdW-DF2 met our marks for enthalpies and temperatures, but missed our mark for changes between like compounds. They're mostly halides, carbonyls, cyclopentadienyls and β-diketonates, with no amide or alkoxide. Some vibrations, single points and gases' shapes were redone after its first scores.", "On 69 measured crystals the enthalpy's mean error was 13% in rev-vdW-DF2, 13% in r²SCAN-D4, 19% in r²SCAN+rVV10 and 11% in PBE0-D4, with biases of +8%, +3%, +17% and +3%. Part of that is the measurements', as two of one compound differ by 13% on average, in the 39 that have several. In rev-vdW-DF2 the change between 92 like pairs was off by 14 kJ/mol (81% of its mean size), with the right sign in 40 of the 53 changes of 10 kJ/mol or more.", "On 29, the kelvins at which a measured pressure is reached were off by 8%, 12%, 8% and 12%, in that order of methods, and the pressures by a mean 1.0, 1.6, 1.0 and 1.7 powers of ten. For the 16 metal-organics, hypothetical packings included, log10 of the calculated pressure over the measured one averaged +1.2, +1.9, +0.1 and +2.4, and 9 M(acac)3's entropies of sublimation were 12 to 20% too high, which r²SCAN+rVV10's high enthalpies offset.", "Hypothetical packings were off by 24% in 25 enthalpies and 15% in 6 temperatures, in rev-vdW-DF2. The worst temperature, ZrBr4's, was off by -44%.", "A second DFT program, our DFT code, repeated 44 early crystals' static energies on the same structures. It differed by a mean 1.5% in r²SCAN+rVV10, but was always lower in rev-vdW-DF2: by 4 to 7% for compounds with carbon, and by up to 18% for halides.", "In small crystals, 680 eV (six tested) or finer grids (five) moved the static energies by 0.6% at most. Another 3 Å on the least vacuum and the mesh's least repeat (eleven) moved them by up to 0.3%, or 2% in SbI3. A larger cell for the vibrations moved six crystals' entropies by up to 1.6%, and their lowest optical modes by up to 7%, but in 39 whose first cell had forces of over 0.04 eV/Å it moved the entropy by up to 6%, and in 17 of those a low mode by 10 to 58%. ", "For a random 30 early molecules of over 35 atoms, a longer search of the gas's shapes, from another seed, gained at most 0.6 kJ/mol (0.3% of the static energy). "], "spin": {"net_unpaired_electrons": "0", "about": "No other spin of the crystal's own molecule was calculated. The monomer's spin was chosen separately."}, "sublimation": [{"change": "Ga2(C7H8NO)2(Me)4, crystal → Ga2(C7H8NO)2(Me)4, gas", "static_energy_kJ_per_mol": {"rev-vdW-DF2": 151.4, "r²SCAN-D4": 146.4, "r²SCAN+rVV10": 159.0, "PBE0-D4": 146.3, "range": "12.7 kJ/mol, 8% of their mean size"}, "enthalpy_at_298_K_kJ_per_mol_guessed_as_2RT_less": {"rev-vdW-DF2": 146.5, "r²SCAN-D4": 141.5, "r²SCAN+rVV10": 154.1, "PBE0-D4": 141.4, "range": "12.7 kJ/mol, 9% of their mean size"}}, {"change": "1/2 Ga2(C7H8NO)2(Me)4, crystal → GaC9H14NO (the monomer), gas", "static_energy_kJ_per_mol": {"rev-vdW-DF2": 117.0, "r²SCAN-D4": 120.4, "r²SCAN+rVV10": 128.3, "PBE0-D4": 119.8, "range": "11.3 kJ/mol, 9% of their mean size"}, "enthalpy_at_298_K_kJ_per_mol_guessed_as_2RT_less": {"rev-vdW-DF2": 112.1, "r²SCAN-D4": 115.4, "r²SCAN+rVV10": 123.3, "PBE0-D4": 114.9, "range": "11.2 kJ/mol, 10% of their mean size"}}], "parts_of_the_first_static_energy_kJ_per_mol": {"parting_the_rigid_molecules_in_rev-vdW-DF2": 159.8, "their_relaxing_in_the_gas_in_rev-vdW-DF2": -8.4, "the_D4_term_of_r²SCAN-D4": 95.0, "the_D4_term_of_PBE0-D4": 159.8}, "in_rev-vdW-DF2": {"mean_bonds_Å": {"measured": {"Ga–N": 2.279, "Ga–O": 2.01, "Ga–C": 1.973}, "relaxed_crystal": {"Ga–N": 2.284, "Ga–O": 2.049, "Ga–C": 1.99}, "gas": {"Ga–N": 2.3, "Ga–O": 2.045, "Ga–C": 1.982}}, "crystal": {"density_g_per_cm3": 1.521, "short_contacts_between_molecules_Å": {"H···H": 2.17, "C···C": 3.34, "C···H": 2.86, "Ga···C": 4.23}, "space_group": "P2/c", "hall_symbol": "-P 2yc", "cell_Å_and_degrees": [8.035, 8.522, 15.613, 90.0, 114.978, 90.0], "fractional_sites": "Ga 0.6926 0.7814 0.3467; O 0.4270 0.7585 0.3038; N 0.6559 0.7327 0.4815; C 0.5587 0.6388 0.6245; C 0.7433 0.6515 0.6414; C 0.4242 0.6760 0.5354; C 0.7862 0.6990 0.5679; C 0.4784 0.7223 0.4650; C 0.2679 0.9323 0.3686; C 0.3423 0.7674 0.3662; C 0.8575 0.5977 0.3661; C 0.7698 0.0053 0.3678; H 0.5209 0.5974 0.6801; H 0.8517 0.6235 0.7107; H 0.2783 0.6671 0.5193; H 0.9287 0.7101 0.5775; H 0.2026 0.9377 0.4180; H 0.1657 0.9652 0.2978; H 0.3813 0.0178 0.3911; H 0.2267 0.6825 0.3439; H 0.7791 0.4869 0.3494; H 0.9627 0.5901 0.4396; H 0.9289 0.6069 0.3195; H 0.6536 0.0812 0.3243; H 0.8145 0.0380 0.4426; H 0.8844 0.0290 0.3486"}, "gas": {"Ga2(C7H8NO)2(Me)4": {"search": "The learned potential OrbMol-v2 relaxed 16 shaken starts, with any groups turned, and no other isomer tried. DFT relaxed the shape that it has in the crystal's start, and the potential's lowest. They ended within 0.3 kJ/mol.", "ligand_atoms_at_bonding_distance": "Ga has 2 C and 1 N and 2 O (×2)", "dipole_D": 1.69, "structure_Å": "Ga 1.329 -0.708 -0.603; Ga -1.161 0.907 0.679; O 0.527 -0.291 1.145; O 0.016 0.932 -0.897; N 2.051 -2.383 0.799; N -2.355 2.025 -0.938; C 2.435 -4.437 2.621; C -3.667 2.985 -3.183; C 3.001 -4.512 1.345; C -4.314 2.964 -1.944; C 1.686 -3.318 2.966; C -2.358 2.525 -3.272; C 2.778 -3.461 0.464; C -3.618 2.471 -0.847; C 1.516 -2.297 2.023; C -1.723 2.053 -2.117; C 1.531 -0.171 3.340; C 0.666 2.761 -2.338; C 0.751 -1.018 2.319; C -0.282 1.570 -2.105; C 0.347 -2.006 -1.740; C 3.084 0.156 -0.904; C -2.512 -0.546 0.753; C -0.886 2.436 1.907; H 2.577 -5.249 3.337; H -4.185 3.353 -4.071; H 3.595 -5.373 1.036; H -5.340 3.315 -1.832; H 1.227 -3.230 3.952; H -1.826 2.523 -4.226; H 3.183 -3.471 -0.552; H -4.077 2.417 0.144; H 1.689 -0.713 4.286; H 0.972 0.752 3.550; H 2.511 0.103 2.918; H 0.469 3.258 -3.301; H 1.705 2.405 -2.329; H 0.540 3.494 -1.526; H -0.221 -1.312 2.776; H -0.165 0.857 -2.952; H -0.481 -2.446 -1.163; H 0.998 -2.827 -2.081; H -0.081 -1.524 -2.633; H 3.186 1.020 -0.229; H 3.917 -0.537 -0.707; H 3.184 0.517 -1.939; H -3.526 -0.154 0.927; H -2.289 -1.270 1.552; H -2.517 -1.089 -0.205; H 0.111 2.868 1.733; H -0.945 2.123 2.961; H -1.637 3.225 1.747"}, "GaC9H14NO (the monomer)": {"search": "The learned potential OrbMol-v2 relaxed 24 shaken starts, with its groups turned and its ligands swung about the metal. DFT relaxed the shape that it has in the crystal's start, and the potential's lowest. The first ended lower, by 0.4 kJ/mol.", "net_unpaired_electrons": 0, "ligand_atoms_at_bonding_distance": "Ga has 2 C and 1 N and 1 O", "dipole_D": 5.75, "structure_Å": "Ga -0.125 1.060 -0.956; O -0.146 1.606 0.850; N -0.158 -0.863 -0.094; C -0.164 -3.172 1.425; C -0.312 -3.243 0.035; C -0.009 -1.931 2.030; C -0.303 -2.061 -0.689; C -0.007 -0.776 1.240; C 1.622 0.795 2.308; C 0.177 0.634 1.790; C -1.866 1.349 -1.838; C 1.641 1.201 -1.840; H -0.175 -4.083 2.027; H -0.439 -4.198 -0.475; H 0.104 -1.843 3.112; H -0.420 -2.050 -1.775; H 1.863 0.074 3.107; H 1.737 1.814 2.703; H 2.336 0.660 1.480; H -0.505 0.720 2.668; H -2.690 1.102 -1.154; H -1.964 0.736 -2.747; H -1.974 2.403 -2.137; H 2.443 0.824 -1.188; H 1.664 0.634 -2.784; H 1.864 2.252 -2.079"}}}, "run_times": ["r²SCAN single point on a molecule, to choose its spin, in VASP, 2 runs (26 to 52 atoms): 58 to 109 s each on 16 vCPUs (AMD EPYC).", "rev-vdW-DF2 relaxation of a crystal and its cell in VASP (104 atoms): 357 s on 16 vCPUs (AMD EPYC).", "single points on a crystal, up to r²SCAN+rVV10, in VASP (104 atoms): 307 s on 16 vCPUs (AMD EPYC).", "single points on a crystal, up to PBE0, in VASP (104 atoms): 801 s on 16 vCPUs (Intel Xeon).", "rev-vdW-DF2 single point on a molecule in its crystal's shape, in VASP (52 atoms): 133 s on 16 vCPUs (AMD EPYC).", "a search of a molecule's shapes, with the learned potential OrbMol-v2, 3 runs (26 to 52 atoms): 45 to 125 s each on 8 vCPUs (AMD EPYC, Intel Xeon).", "rev-vdW-DF2 relaxation of a molecule in VASP, 4 runs (26 to 52 atoms): 276 to 1,167 s each on 16 vCPUs (AMD EPYC, Intel Xeon).", "single points on a molecule, up to r²SCAN+rVV10, in VASP, 2 runs (26 to 52 atoms): 328 to 910 s each on 16 vCPUs (AMD EPYC).", "single points on a molecule, up to PBE0, in VASP, 2 runs (26 to 52 atoms): 87 to 984 s each on 16 vCPUs (AMD EPYC, Intel Xeon)."]}